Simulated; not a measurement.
{"formula": "Y3NiAlS7", "space_group": "P6_3", "property": "surface energy and band edges", "of": {"face": "(1 0 -1 1)", "terminations": ["S (out of 3 S), with S at 0.15 Å and Ni at 0.69 Å beneath it as cut", "AlS, with 2 S (out of 3 S) at 0.31 Å and Y at 0.65 Å beneath it as cut"]}, "method": {"name": "r²SCAN on a slab", "program": "dft"}, "notes": ["The cut isn't flat, but goes round some atoms.", "The cut breaks 8.1 Y–S (2.76 to 2.99 Å), 3.0 Ni–S (2.42 to 2.51 Å) and 2.0 Al–S (2.23 Å) bonds per nm², for the two new faces together.", "The slab's two sides differ, so its energy and stress are their means, and any pair of numbers is in the order of the terminations.", "The slab is bare and stoichiometric. A learned potential (PET-OMat) chose its cut.", "The remaining notes are on the crystal's structure and ground state.", "r²SCAN can choose the wrong magnetic order, or give one to a crystal that really has none."], "caution": "Some of these results are doubtful; see the notes after them.", "structure": {"cell": {"a": 9.578, "c": 6.148}, "sites": [["Y", "6c", 0.1545, 0.3769, 0], ["Ni", "2a", 0, 0, 0.3337], ["Al", "2b", "1/3", "2/3", 0.4258], ["S", "2b", "1/3", "2/3", 0.7883], ["S", "6c", 0.0907, 0.5694, 0.2717], ["S", "6c", 0.1003, 0.2314, 0.5945]], "relaxed_in": "r²SCAN", "starting_structure": "a calculated one from the Materials Project", "slab": {"atoms": 120, "thickness_A": 24.7, "surface_cell": {"a": 9.58, "b": 11.38, "gamma": 65.1}}}, "values": {"mean_surface_energy_J_per_m2": null, "ionisation_energy_eV": null, "electron_affinity_eV": null}, "ground_state": {"method": "r²SCAN", "program": "dft", "energy_above_hull_meV_per_atom": 4, "magnetic_order": "antiferromagnetic"}, "notes_on_the_results": {"notes": ["Those differ slightly, which adds to the error of any difference between the runs, and can by itself fail a check.", "As cut, the slab has an electric field inside, from a polar cut or from charge that passes between its sides, and it wasn't relaxed. Another termination of this face needn't have one. Such a field tilts a slab's levels, and makes its energy depend on its thickness. So its figures are unreliable, and none is given as a value.", "The remaining notes are on the crystal's structure and ground state.", "Without a U, the gap in r²SCAN of a compound with moments on an open d shell can be several times too narrow."], "on_the_method": {"known_error": "None applies, since it gives no value."}}, "run_times": {"this_property": ["The learned potential PET-OMat, first guess at the structure, which DFT may not use (24 atoms): 12 s on 4 vCPUs (AMD EPYC).", "The learned potential PET-OMat, screening and relaxations of candidate slabs, 5 runs: from 55 s (at most 96 atoms, 1 face) to 6.2 min (at most 96 atoms, 12 faces) on 16 vCPUs, summing to 14 min.", "r²SCAN single point, 18 runs (spin-polarised): from 20 s (24 atoms, 54 k-points) to 22 min (72 atoms, 54 k-points, cell with vacuum) on 16 vCPUs, summing to 68 min.", "r²SCAN single point, 2 runs (120 atoms, 30 k-points, spin-polarised, cell with vacuum): 11 to 17 min each on 32 vCPUs (Intel Xeon).", "r²SCAN single point (24 atoms, 28 k-points, spin-polarised): 75 s on 4 vCPUs (Intel Xeon).", "r²SCAN relaxation in a fixed cell, 3 runs (spin-polarised, cell with vacuum): from 74 s (72 atoms, 16 k-points, 5 steps) to 3.9 min (48 atoms, 6 k-points, 7 steps) on 16 vCPUs, summing to 8.3 min.", "r²SCAN single point (72 atoms, 9 k-points, spin-polarised, cell with vacuum): 8.2 min on 32 vCPUs (Intel Xeon).", "r²SCAN relaxation in a fixed cell (48 atoms, 4 k-points, spin-polarised, cell with vacuum, 6 steps): 7.5 min on 16 vCPUs (Intel Xeon).", "r²SCAN single point with band energies, 2 runs (36 k-points, spin-polarised): 23 s (24 atoms, bands at 1 k-point) and 1.8 min (72 atoms, bands at 6 k-points, cell with vacuum) on 16 vCPUs.", "HSE06 single point with band energies (24 atoms, 36 k-points, bands at 3 k-points, spin-polarised): 2.7 min on 16 vCPUs (AMD EPYC).", "HSE06 single point (48 atoms, 9 k-points, spin-polarised, cell with vacuum): 34 min on 16 vCPUs (Intel Xeon).", "Together these used 56 vCPU-hours.", "These runs were for 7 cuts of its faces together."]}}